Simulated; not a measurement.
{"formula": "Sr2CuPdO5", "space_group": "Cmc2_1", "property": "Bader charges", "method": {"name": "r²SCAN+U (U = 3 eV on Cu), with Bader's analysis of the density", "program": "our DFT code", "known_error": "In our tests on over 100 crystals, our DFT code's and VASP's mean charges of an element differed by 0.01 e in the median, and by about 0.3 e at most, in perchlorates, where our DFT code's match a calculation with all the electrons."}, "notes": ["Sites are numbered by element in the order of the structure's list, and are given only where an element's atoms differ by 0.05 e or more.", "A Bader charge is not an oxidation state: in a salt it's usually smaller, and in an alloy it also counts how the atoms share the space.", "Our own script averages the atoms' charges, and gives any maximum of the density on a bond between two like atoms of a non-metal or metalloid to those atoms.", "The remaining notes are on the crystal's structure and ground state.", "In our tests on ten oxides and oxychlorides of divalent Cu, the gap in r²SCAN with a U missed measured ones by 0.4 eV on average, and was from 1.0 too narrow to 0.4 too wide.", "r²SCAN+U can choose the wrong magnetic order, or give one to a crystal that really has none.", "Where Cu is beyond divalent, the gap and the moments can be false: r²SCAN with a U gave both to LaCuO₃, whose films are paramagnetic metals (Wang et al., arXiv:2504.07369, 2025)."], "structure": {"cell": {"a": 3.343, "b": 14.705, "c": 9.575}, "sites": [["Sr", "4a", 0, 0.119, 0], ["Sr", "4a", 0, 0.1211, 0.3981], ["Cu", "4a", 0, 0.4581, 0.2275], ["Pd", "4a", 0, 0.2157, 0.6922], ["O", "4a", 0, 0.0744, 0.6716], ["O", "4a", 0, 0.2858, 0.062], ["O", "4a", 0, 0.289, 0.3232], ["O", "4a", 0, 0.3518, 0.6971], ["O", "4a", 0, 0.4949, 0.4154]], "relaxed_in": "r²SCAN+U (U = 3 eV on Cu)", "starting_structure": "a calculated one from the Alexandria database"}, "values": {"mean_charges_e": {"Sr": 1.6, "Cu": 1.08, "Pd": 1.34, "O": -1.12}, "charges_of_unlike_sites_e": {"O1": -1.12, "O2": -1.0, "O3": -1.0, "O4": -1.18, "O5": -1.31}, "mean_basin_volumes_Å3": {"Sr": 15.6, "Cu": 11.0, "Pd": 11.9, "O": 12.7}}, "ground_state": {"method": "r²SCAN+U", "program": "our DFT code", "energy_above_hull_meV_per_atom": 74, "magnetic_order": "antiferromagnetic"}, "run_times": {"this_property": ["Our DFT code, r²SCAN+U single point with Bader charges (36 atoms, 90 k-points, spin-polarised): 80 s on 16 vCPUs (AMD EPYC)."]}}